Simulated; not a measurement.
{"formula": "HgCdTe2", "space_group": "Pmn2_1", "property": "point defect", "of": {"defect": "Cd on Hg's site"}, "method": {"name": "r²SCAN+rVV10 supercell at one k-point, searched from several starting structures in PBEsol, corrected for its size, and set against HSE06's band edges", "program": "VASP 6.6.1, with our DFT code for the band edges and the permittivity, and pydefect 0.10.1 for the correction"}, "notes": ["An electron that might trap itself beside it wasn't sought. Only the nearest neighbours are listed, so longer bonds may be left out.", "The remaining notes are on the crystal's structure and ground state.", "The ground state's two gaps alone don't show whether spin–orbit coupling has inverted the bands.", "With spin–orbit coupling a gap in r²SCAN+rVV10 is usually too narrow, unless the bands are inverted, so it needn't be nearer the real one than the gap without."], "caution": "Some of these results are doubtful; see the notes after them.", "structure": {"cell": {"a": 4.604, "b": 7.965, "c": 7.568}, "sites": [["Hg", "2a", 0, 0.0829, 0], ["Cd", "2a", 0, 0.4177, 0.4997], ["Te", "2a", 0, 0.0841, 0.3739], ["Te", "2a", 0, 0.4173, 0.8729]], "relaxed_in": "r²SCAN+rVV10", "starting_structure": "a calculated one from the Alexandria database"}, "values": {"host_band_gap_eV": 0.72, "stable_charges": [0], "transition_levels": [], "formation_energy_with_fermi_level_at_valence_band_top_eV": {"0": -0.01}, "formation_energy_with_fermi_level_in_mid_gap_eV": -0.01, "growth_for_these_energies": {"favours_the_defect": "most", "chemical_potentials_from_elements_at_0_K_eV": {"Cd": -1.03, "Hg": -0.32}, "in_equilibrium_with": ["the phases into which the crystal would decompose, in its place", "solid CdTe from the Materials Project", "solid HgTe from the Materials Project"]}}, "ground_state": {"method": "r²SCAN+rVV10", "program": "our DFT code", "energy_above_hull_meV_per_atom": 9, "magnetic_order": "none"}, "notes_on_the_results": {"notes": ["Charges from +2 to −2 were calculated, in a supercell of 48 atoms whose images lie 11.0 Å apart. There, at one mean-value k-point, away from Γ, VASP relaxed 17 defect structures with PBEsol, and then, with r²SCAN+rVV10, the best at each charge that the defect held. A relaxation stops, often at its first step in the second functional, once it is predicted to gain under 4 meV more in the first or 8 meV in the second, and that gain is counted. One that runs out of steps may have up to 50 meV left. The size correction (after Kumagai and Oba) uses a static permittivity of 13.5 to 14.5 by axis, from our DFT code's perturbation theory with r²SCAN. That functional gives this crystal a direct gap of only 0.34 eV, so the permittivity is a rough one, from a coarse k-mesh that avoids the points of high symmetry.", "Aligned by the mean electrostatic potential, HSE06's valence-band top lies 0.21 eV below r²SCAN+rVV10's, and its conduction-band bottom 0.21 eV above r²SCAN+rVV10's, whose gap is 0.30 eV with the supercell's settings. These values leave out spin–orbit coupling, which narrows the ground state's gap by 0.23 eV. Unless it is said below, a deep level stays put while those edges move, so its depth changes by that edge's shift.", "The defect is neutral at every Fermi level, with no level in the gap.", "At a charge of 0, it has 4 Te at 2.82 Å, where Hg had 4 Te at 2.83 Å.", "These energies put the crystal 9 meV per atom above its competing phases of other formulas, which is within the functional's error, so it is taken as level with them, which narrows the chemical potentials' range or fixes them.", "With the Fermi level at the valence-band top, the formation energy is 1.05 eV at a charge of +2. By these runs that charge is never stable, and in a larger cell the defect may not keep it.", "When neutral it costs about nothing, so it mixes freely with the host.", "Another form of this crystal is 5 meV per atom lower, so this one may be unstable to a distortion that this supercell can't hold.", "The remaining notes are on the crystal's structure and ground state.", "In r²SCAN+rVV10, a gap as narrow as this crystal's is often half the real one, or less."], "on_the_method": {"known_error": "This sort of defect wasn't checked systematically, but donors' levels deeper than 0.1 eV were 0.4 eV from measured ones on average, and anion vacancies' 0.6 eV; formation energies were 0.5 eV off for Schottky and Frenkel pairs, nearly all in halides, and a like calculation of neutral oxygen vacancies was 0.8 eV off."}}, "run_times": {"this_property": ["Our DFT code, r²SCAN single point, 2 runs (8 atoms): 10 s (45 k-points) and 20 s (144 k-points) on 4 vCPUs.", "Our DFT code, r²SCAN single point with band energies (8 atoms, 90 k-points, bands at 111 k-points): 14 s on 16 vCPUs (AMD EPYC).", "Our DFT code, r²SCAN single point with band energies, 2 runs (8 atoms, 90 k-points, bands at 4 k-points): 15 to 18 s each on 4 vCPUs (AMD EPYC).", "Our DFT code, HSE06 single point (8 atoms, 54 k-points): 1.8 min on 16 vCPUs (AMD EPYC).", "Our DFT code, r²SCAN single point with band energies (8 atoms, 72 k-points, bands at 4 k-points): 15 s on 4 vCPUs (AMD EPYC).", "Our DFT code, r²SCAN DFPT permittivity and Born charges with their ground state (8 atoms, 45 k-points): 3.0 min on 16 vCPUs (AMD EPYC).", "Our DFT code, r²SCAN DFPT Γ-point phonons with their ground state (8 atoms, 45 k-points): 15 min on 16 vCPUs (AMD EPYC).", "pydefect, finite-size charge corrections, 14 runs: 2 to 4 s each on 4 vCPUs (Intel Xeon), summing to 36 s.", "Its runs, timed or not, include those on the perfect crystal, and any on an element, but not those behind its hull of competing phases."]}}